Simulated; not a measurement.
{"formula": "Fe2O(SO4)2·8H2O", "space_group": "P-1", "property": "refractive index and optical absorption", "method": {"name": "r²SCAN+U+rVV10 by independent particles, moved to HSE06's gap, without excitons, local fields, phonons or spin–orbit coupling", "program": "dft", "known_error": "We have no test on magnets, and in our tests on 54 other crystals with direct gaps over 1.2 eV, it missed the refractive index measured below the gap by 3% on average."}, "notes": ["In a magnet one shift for all transitions is crude, and those within an ion's own shell, which colour many such crystals, are missing. Local fields would lower the index and the absorption most for light polarised perpendicular to its chains.", "The onsets share the error of HSE06's gap. In our tests on 44 magnetic insulators of 3d metals, HSE06 missed the measured gap, mostly an edge of absorption, by 0.7 eV on average, and was usually too wide.", "Coordinates of k are in the reciprocal axes of the conventional cell.", "The remaining notes are on the crystal's structure and ground state.", "In our tests on oxides, the gap in r²SCAN with a U missed measured ones by 0.5 eV on average, and was about as often too wide as too narrow.", "r²SCAN+U+rVV10 can choose the wrong magnetic order, or give one to a crystal that really has none."], "values": {"refractive_index_at_long_wavelengths": 1.63, "electronic_permittivity": 2.65, "refractive_index_at_589_nm": 1.66, "refractive_index_at_589_nm_by_polarisation": {"at 34° from b": 1.61, "at 23° from a": 1.67, "at 47° from c": 1.68}, "birefringence_at_long_wavelengths": 0.06, "birefringence_at_589_nm": 0.073, "abbe_number": 28, "onset_of_direct_absorption_at_1_per_μm_eV": 4.12, "onset_above_band_gap_eV": 0.05, "onset_of_direct_absorption_at_10_per_μm_eV": 4.17, "direct_absorption_at_589_nm_per_μm": 0, "efficiency_of_an_ideal_solar_cell_0.5_μm_thick_by_direct_absorption_percent": 0.0}, "measured": ["Measured: refractive index 1.643 (hohmannite, at 589 nm, triclinic)."], "structure": {"cell": {"a": 7.104, "b": 8.876, "c": 10.861, "alpha": 106.58, "beta": 89.07, "gamma": 91.28}, "sites": [["Fe", "2i", 0.1616, 0.1005, 0.0414], ["Fe", "2i", 0.199, 0.8287, 0.7355], ["H", "2i", 0.0079, 0.2631, 0.9028], ["H", "2i", 0.0761, 0.3063, 0.7227], ["H", "2i", 0.0178, 0.0538, 0.6771], ["H", "2i", 0.1427, 0.3762, 1.0061], ["H", "2i", 0.1433, 0.7058, 0.2678], ["H", "2i", 0.1599, 0.9734, 0.5642], ["H", "2i", 0.2443, 0.5985, -0.027], ["H", "2i", 0.2847, 0.3649, 0.5949], ["H", "2i", 0.2731, 0.1047, 0.433], ["H", "2i", 0.2961, 0.6479, 0.485], ["H", "2i", 0.3245, 0.5652, 0.7642], ["H", "2i", 0.3838, 0.3164, 0.7078], ["H", "2i", 0.3677, 0.5728, 0.0801], ["H", "2i", 0.3971, 0.959, 0.4236], ["H", "2i", 0.4718, 0.702, 0.8302], ["H", "2i", 0.4782, 0.711, 0.5698], ["S", "2i", 0.1927, 0.3717, 0.322], ["S", "2i", 0.4704, 0.9018, 0.1514], ["O", "2i", 0.0159, 0.6459, 0.6767], ["O", "2i", 0.0284, 0.7544, 0.2523], ["O", "2i", 0.0514, 0.2855, 0.9929], ["O", "2i", 0.0799, 0.9433, 0.8867], ["O", "2i", 0.0718, 0.951, 0.6303], ["O", "2i", 0.2452, 0.5364, 0.3382], ["O", "2i", 0.2667, 0.2744, 0.1955], ["O", "2i", 0.2873, 0.3827, 0.6879], ["O", "2i", 0.2746, 0.3149, 0.4243], ["O", "2i", 0.2789, 0.9401, 0.1191], ["O", "2i", 0.2889, 0.5176, 0.0087], ["O", "2i", 0.3127, 0.0324, 0.4795], ["O", "2i", 0.3376, 0.6782, 0.8153], ["O", "2i", 0.3429, 0.7251, 0.5635], ["O", "2i", 0.4157, 0.1474, 0.9684], ["O", "2i", 0.4423, 0.9559, 0.7592], ["O", "2i", 0.4543, 0.7762, 0.2139]], "relaxed_in": "r²SCAN+U+rVV10 (U = 2.5 eV on Fe)", "starting_structure": "a measured one from the Crystallography Open Database"}, "ground_state": {"method": "r²SCAN+U+rVV10", "program": "dft", "energy_above_hull_meV_per_atom": 4, "magnetic_order": "ferrimagnetic"}, "notes_on_the_results": {"notes": ["Every transition is moved up by 1.05 eV, which makes the least direct gap 4.12 eV, as in HSE06. The band gap in HSE06 is 4.07 eV, and without a phonon or the flip of a spin nothing is absorbed between the two.", "The transition across r²SCAN+U+rVV10's least direct gap, at the zone-boundary point k = (0.5, −0.5, 0), is weak: its Kane energy 2|p|²/m is 0.10 eV, as a mean over polarisations. That is summed over the 2 transitions within about 0.03 eV of the lowest. No transition at that point up to 3.0 eV higher has a mean Kane energy of 1 eV. But absorption is strong just above that gap, so the transition across the least direct gap doesn't describe the edge.", "Some polarisation reaches 1 per μm at 4.12 eV, and at 4.22 eV all of them do, a spread of 0.10 eV. The first polarisation lies at 49° from a and the last at 20° from b, 89° apart.", "Up to 11 eV, the mean ε₂, smoothed by 0.1 eV, has peaks of 1.1 at 4.6 eV, 1.2 at 5.9 eV and 0.72 at 6.7 eV.", "The remaining notes are on the crystal's structure and ground state.", "Its opposed Fe moments are equal, as in an antiferromagnet, and it counts as ferrimagnetic only because no symmetry relates their sites."]}, "run_times": {"this_property": ["HSE06 single point with band energies (74 atoms, 12 k-points, bands at 8 k-points, spin-polarised): 86 s on 32 vCPUs (Intel Xeon).", "r²SCAN+U+rVV10 single point with independent-particle optics (74 atoms, 72 k-points, 36-point k-mesh for the optics, 349 bands, k·p interpolation between the k-points, spin-polarised): 3.5 min on 16 vCPUs (AMD EPYC).", "r²SCAN+U+rVV10 single point with independent-particle optics (74 atoms, 72 k-points, 1 k-point for the optics, 120 empty bands, spin-polarised): 3.5 min on 16 vCPUs (AMD EPYC).", "Together these used 2.6 vCPU-hours."]}}